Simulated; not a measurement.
{"formula": "Na3Cr3GeO8", "space_group": "R-3m", "property": "orbital make-up of the electronic states", "method": {"name": "r²SCAN+U (U = 1 eV on Cr), with Löwdin's projections of the states", "program": "our DFT code", "known_error": "In our tests on eleven compounds of Cr to Ni, VASP's U, which acts on other orbitals than our DFT code's, gave the d states 1 to 9 points more of the valence edge, in one made the lowest empty state another band's, and moved the d states' centre up by up to 0.4 eV and the anion's p down by up to 0.6 in the five where those were compared, while another choice of orbitals often changes a share by 10 to 60% of itself."}, "notes": ["Our DFT code projects the states on free atoms' orbitals, made orthogonal by Löwdin's method, and our own script averages over energy, so counts and shares are approximate.", "A shell's centre is the mean energy of the middle 80% of its filled states, over all its element's atoms, and its marks are the means around their 10% and 90% points. Its count includes its share of the bonds, so a formally empty shell has one too.", "What a shell has below the lowest energy that is counted, as in the 2s bands of N, O and F, is left out, so its count can be short.", "Energies are from the valence-band top, and states are counted down to −12 eV, or −17 for Ge 4s. A shell may have gaps between its marks, so its centre is a mean and needn't be a level. Weight in a distant band can pull a mark far out, and the centre too.", "The U lowers the filled states of the shell that it acts on and raises the empty ones, so these figures depend on its size.", "The shares of the highest filled and the lowest empty state are means over any states that are degenerate with them. Those within 0.3 eV can differ, since a flatter band nearby can outweigh that state.", "The rest of the states lies in shells that aren't named, such as most elements' outer s, or in no orbital, as between the atoms. Most metals' empty p shells aren't projected on, so their neighbours' counts and shares take in part of that weight.", "The remaining notes are on the crystal's structure and ground state.", "In our tests on oxides, the gap in r²SCAN with a U missed measured ones by 0.5 eV on average, and was about as often too wide as too narrow.", "r²SCAN+U can choose the wrong magnetic order, or give one to a crystal that really has none."], "caution": "The crystal's structure or ground state is in some doubt; see the notes after the results.", "structure": {"cell": {"a": 5.883, "c": 16.205}, "sites": [["Na", "9d", 0.5, 0, 0.5], ["Cr", "9e", 0.5, 0, 0], ["Ge", "3a", 0, 0, 0], ["O", "6c", 0, 0, 0.2681], ["O", "18h", 0.159, 0.841, 0.0628]], "relaxed_in": "r²SCAN+U (U = 1 eV on Cr)", "starting_structure": "a calculated one from the Alexandria database"}, "values": {"filled_shells": {"Cr 3d": {"electrons_per_atom": 4.1, "centre_eV": -2.06, "lower_mark_eV": -5.2, "upper_mark_eV": -0.2}, "Ge 4s": {"electrons_per_atom": 0.6, "centre_eV": -7.75, "lower_mark_eV": -8.2, "upper_mark_eV": -4.0}, "Ge 4p": {"electrons_per_atom": 0.9, "centre_eV": -5.24, "lower_mark_eV": -5.8, "upper_mark_eV": -2.7}, "O 2p": {"electrons_per_atom": 5.1, "centre_eV": -3.28, "lower_mark_eV": -5.5, "upper_mark_eV": -1.4}}, "shares_within_0.3_eV_of_the_valence_band_top_percent": {"Cr 3d": 64, "O 2p": 32, "the rest": 4}, "shares_within_0.3_eV_of_the_conduction_band_bottom_percent": {"Cr 3d": 72, "O 2p": 15, "Ge 4s": 2, "Ge 4p": 1, "the rest": 11}, "shares_of_the_highest_filled_state_percent": {"Cr 3d": 61, "O 2p": 36, "the rest": 3}, "shares_of_the_lowest_empty_state_percent": {"Cr 3d": 71, "O 2p": 12, "Ge 4p": 2, "the rest": 15}}, "ground_state": {"method": "r²SCAN+U", "program": "our DFT code", "energy_above_hull_meV_per_atom": 0, "magnetic_order": "antiferromagnetic", "kind_of_order_is_decided_in_this_method": false}, "notes_on_the_results": {"notes": ["The remaining notes are on the crystal's structure and ground state.", "The magnetic order is undecided, since the lowest states are too close to rank with confidence.", "In rougher runs, whose k-points may differ, another magnetic order lies only 0.6 meV per Cr above the one that is given, and has a gap in r²SCAN+U that is about 0.3 eV narrower.", "A non-collinear magnetic order, of which none was calculated, is likely to be lower.", "In its magnetic order, a distortion shifts atoms by up to 0.02 Å, which is averaged out in the structure that is given."]}, "run_times": {"this_property": ["Our DFT code, r²SCAN+U single point with density of states (30 atoms, 60 k-points, 630-point k-mesh for the density of states, spin-polarised): 11 min on 16 vCPUs (Intel Xeon)."]}}